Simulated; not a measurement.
{"formula": "CuRh2SSe3", "space_group": "Fd-3m", "property": "random alloy", "of": {"alloy": "CuRh2(S1-xSex)4", "x": 0.75}, "method": {"name": "r²SCAN on a special quasirandom cell of 56 atoms, at 0 K and without the entropy of mixing", "program": "The DFT code, and icet 4.0 for the arrangement", "known_error": "We have no test on such alloys, and in our tests on eight alloys of two metals, the mixing energy missed the measured or fitted one by 17 meV per atom on average, and by 48 in Cu–Au."}, "notes": ["Neither end member was found to have moments, and the cell was calculated without spin.", "The distances are means over each shared site's 4 nearest atoms.", "The formation energy is relative to fcc Cu, fcc Rh, trigonal Se and orthorhombic S₈."], "structure": {"origin_choice": 2, "cell": {"a": 10.176}, "sites": [["Cu", "8a", 0.125, 0.125, 0.125], ["Rh", "16d", 0.5, 0.5, 0.5], [{"S": 0.25, "Se": 0.75}, "32e", 0.2589, 0.2589, 0.2589]], "relaxed_in": "r²SCAN", "starting_structure": "one between the relaxed CuRh2S4 and CuRh2Se4, both begun in the structure of CuRh2S4, which is a measured one from the Crystallography Open Database"}, "values": {"mixing_energy_meV_per_atom": 7.1, "interaction_parameter_eV_per_shared_site": 0.066, "formation_energy_eV_per_atom": -0.499, "density_g_per_cm3": 6.79, "volume_Å3_per_atom": 18.82, "volume_above_vegards_law_percent": -0.1, "mean_nearest_neighbour_distances_Å": {"Cu–S": 2.27, "Cu–Se": 2.39, "Rh–S": 2.39, "Rh–Se": 2.48}}, "ground_state": {"method": "r²SCAN", "program": "dft", "energy_above_hull_meV_per_atom": 7}, "notes_on_the_results": {"notes": ["The mixing energy takes the end members on the cell's own k-points, and would be 7.3 meV per atom with them on their usual meshes. In our tests on small cells of metals, the k-points left errors of up to 4 meV per atom in the mixing energy.", "The structure is the supercell's average, in CuRh2S4's symmetry, and the atoms lie up to 0.24 Å from its sites. A learned potential took the relaxation's first steps, and DFT finished it."]}, "run_times": {"this_property": ["r²SCAN single point, 7 runs (14 atoms): from 4 s (5×5×5 k-mesh, light settings) to 17 s (5×5×5 k-mesh, spin-polarised, light settings) on 4 vCPUs, summing to 80 s.", "r²SCAN single point, 2 runs (spin-polarised, light settings): 7 s (14 atoms, 5×5×5 k-mesh) and 16 s (28 atoms, 108 k-points) on 16 vCPUs (Intel Xeon).", "r²SCAN single point (28 atoms, 108 k-points, spin-polarised, light settings): 3 s on one H100 GPU.", "r²SCAN relaxation (14 atoms, 6×6×6 k-mesh, 4 steps): 22 s on 4 vCPUs (Intel Xeon Platinum 8259CL).", "r²SCAN single point with band energies (14 atoms, 6×6×6 k-mesh, bands at 45 k-points): 16 s on 4 vCPUs (Intel Xeon 6975P-C).", "The learned potential PET-MAD, first guess at the structure, which DFT may not use (14 atoms): 12 s on 4 vCPUs (AMD EPYC).", "r²SCAN single point, 8 runs (14 atoms): from 9 s (5×5×5 k-mesh, light settings) to 65 s (400 k-points) on 4 vCPUs (AMD EPYC), summing to 3.0 min.", "r²SCAN single point, 4 runs: from 11 s (14 atoms, 5×5×5 k-mesh, spin-polarised, light settings) to 3.4 min (56 atoms, 100 k-points) on 16 vCPUs (AMD EPYC), summing to 4.7 min.", "r²SCAN relaxation (14 atoms, 5×5×5 k-mesh, 4 steps): 18 s on 4 vCPUs (AMD EPYC).", "r²SCAN relaxation (56 atoms, 45 k-points, 5 steps): 4.5 min on 16 vCPUs (AMD EPYC).", "r²SCAN single point with band energies (14 atoms, 6×6×6 k-mesh, bands at 47 k-points): 11 s on 16 vCPUs (AMD EPYC).", "The learned potential PET-MAD, relaxations of the shaken end members, with the choice of their supercell, 2 runs: 32 s (56 atoms) and 51 s (112 atoms) on 4 vCPUs (AMD EPYC).", "HSE06 single point with band energies, 2 runs (14 atoms, 4×4×4 k-mesh, bands at 7 k-points): 28 to 51 s each on 16 vCPUs (AMD EPYC).", "icet and the learned potential PET-MAD, search for a special quasirandom structure, and its relaxation to start DFT from (56 atoms): 44 s on 4 vCPUs (AMD EPYC).", "Together these used 3.5 vCPU-hours and 3 s of an H100.", "Its runs, timed or not, include those on its pure end members."]}}